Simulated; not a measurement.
{"material": "amorphous B₇₉H₂₁ at 2.134 g/cm³", "family": "covalent amorphous films", "design": {"base": "B", "second": "H", "second_percent": 21, "third": null, "third_percent": 0, "fourth": null, "fourth_percent": 0, "packing": 97}, "nominal_atomic_percent": {"B": 79.0, "H": 21.0}, "method": "One cell of this glass, which learned potentials quenched from the melt and DFT then relaxed. One cell's values scatter about the glass's. Springs hindered gas molecules from forming while it was hot, and where there is Si they also hinder any O from bonding to C or H. The density is an input. So fast a quench leaves far more dangling bonds than a real film has, and the composition may really crystallise or unmix. VASP then calculated the cells in r²SCAN+rVV10 at one k-point, without spin. A cell counts as relaxed if no force is over 0.15 eV/Å. A learned potential proposes how the ions follow a strain or a field, and directions in which it slides are pinned. That can leave one cell's modulus a fifth too high. The moduli are Voigt's averages, an upper bound. Neighbours are counted within 0.4 Å of the sum of their covalent radii but not across four-membered rings, and their means are over the atoms other than hydrogen. The mean bond length averages each kind of bond's median, and leaves out bonds to hydrogen. The formation energy is from the elements' crystals and molecules, whose runs had their own cutoff and k-meshes, with no correction. The electrons' responses are plain r²SCAN's. The spectrum is of independent electrons on a finer mesh, with the empty bands raised by HSE06's shift. The index is at 633 nm, from ε∞ in a finite field, with that spectrum's dispersion. A defect's absorption can pull a cell's index below √ε∞.", "check_against_measurements": {"summary": "Against measurements on deposited films, at their measured densities, this method's mean error, and its root-mean-square error in a change, were: Young's modulus 15% high and 31% (9 cases, and 4 with no value); index 31% high and 76% (10 cases, and 7 with no value); dielectric constant κ 4% low and 23% (13 cases, and 1 with no value). Over amorphous materials of all sorts, they were 1% high and 2% for 50 bond lengths, and 1% high and 13% for 53 coordination numbers. The index did no better than predicting no change. No formation energy or thermal conductivity was compared.", "properties": {"Young's modulus": {"bar": "missed, with an error in a change of 31%, against a bar of 22% and 143% for predicting no change", "least_change_taken_as_resolved": "37%"}, "dielectric constant κ": {"bar": "missed, with an error in a change of 23%, against a bar of 15% and 40% for predicting no change", "least_change_taken_as_resolved": "27%"}, "mean bond length": {"bar": "missed, with an error in a change of 2.7% among films, against a bar of 2% and 22% for predicting no change", "least_change_taken_as_resolved": "4%"}, "mean coordination number": {"bar": "missed, with an error in a change of 13% (15% among films), against a bar of 10% and 69% for predicting no change", "least_change_taken_as_resolved": "17%"}}, "failed": {"refractive index": "an error in a change of 76%, against a bar of 3.5% and 18% for predicting no change"}}, "caution": "Some of these results are doubtful; see the notes after them.", "atoms_in_the_cell": {"B": 92, "H": 24}, "density_g_per_cm3": 2.134, "youngs_modulus_gpa": 280.805, "mean_coordination": 6.054, "mean_bond_length_angstrom": 1.776, "formation_energy_ev_per_atom": 0.124, "pressure_gpa": 4.967, "bulk_modulus_gpa": 148.833, "shear_modulus_gpa": 118.429, "hse06_gap_between_levels_at_gamma_ev": 1.234, "failures": ["It gave no response to a field. Its ε∞ was very uneven or far too large, as a level in the gap can make it, and is left out."], "structure_from_the_learned_potential": {"cubic_cell_side_angstrom": 9.255, "positions_angstrom": {"B": [[4.529, 4.166, 7.167], [7.184, 0.366, 1.875], [8.839, 7.007, 7.279], [5.956, 6.55, 8.052], [1.251, 9.08, 6.193], [4.004, 4.972, 5.789], [3.07, 3.485, 7.578], [8.826, 8.66, 6.69], [0.087, 6.289, 2.478], [7.354, 8.846, 0.061], [5.89, 7.9, 9.067], [1.021, 5.05, 1.591], [1.216, 1.876, 9.173], [1.318, 1.858, 1.639], [6.808, 2.145, 1.314], [7.882, 5.803, 3.317], [2.418, 3.789, 6.068], [0.557, 4.745, 3.289], [4.409, 8.854, 9.18], [7.628, 4.12, 3.617], [0.6, 3.422, 2.093], [6.787, 5.002, 2.28], [0.406, 0.374, 7.812], [2.99, 8.575, 6.778], [4.934, 7.884, 1.249], [8.075, 0.122, 3.321], [4.173, 3.643, 1.697], [6.952, 4.46, 5.287], [2.928, 1.929, 8.317], [6.718, 7.908, 1.371], [4.422, 6.091, 7.097], [5.952, 2.193, 8.958], [4.392, 1.33, 9.052], [5.901, 0.4, 8.378], [7.663, 6.47, 1.751], [2.072, 3.428, 8.865], [1.219, 0.998, 4.956], [5.718, 1.268, 2.352], [3.079, 2.144, 6.573], [4.202, 5.097, 0.731], [2.976, 8.352, 8.474], [9.071, 4.166, 0.681], [2.089, 6.929, 8.912], [9.044, 1.414, 3.998], [5.934, 7.007, 6.389], [3.285, 2.596, 3.655], [6.514, 6.049, 5.11], [2.202, 2.418, 5.092], [0.392, 3.335, 8.603], [2.482, 3.017, 2.167], [4.666, 3.677, 3.531], [1.23, 0.642, 3.166], [4.144, 6.504, 1.706], [8.869, 3.117, 7.001], [7.595, 0.825, 4.864], [6.289, 1.836, 5.244], [2.096, 0.448, 7.765], [2.084, 7.357, 6.002], [7.276, 2.477, 7.574], [5.001, 2.272, 1.159], [0.339, 2.475, 5.138], [5.963, 3.637, 7.942], [0.678, 3.95, 5.876], [7.757, 3.433, 1.881], [2.683, 4.246, 0.945], [8.961, 3.142, 3.49], [4.416, 0.497, 1.436], [4.809, 6.379, 5.256], [7.401, 1.315, 9.124], [5.096, 5.095, 8.554], [5.663, 8.826, 2.468], [5.271, 4.798, 4.705], [7.251, 6.004, 6.999], [1.463, 4.393, 7.428], [5.074, 5.007, 2.314], [6.084, 3.236, 6.237], [6.2, 3.309, 4.327], [1.337, 6.173, 7.406], [8.848, 1.845, 8.187], [9.036, 5.931, 0.776], [2.985, 6.966, 7.424], [7.417, 4.124, 6.957], [1.17, 8.483, 9.107], [8.685, 8.312, 8.43], [7.589, 4.998, 0.724], [6.834, 5.076, 8.47], [0.371, 6.866, 8.78], [2.735, 1.016, 4.134], [0.444, 7.483, 5.874], [5.283, 2.043, 3.758], [2.667, 1.385, 2.487], [2.653, 5.957, 0.931]], "H": [[5.158, 1.271, 4.951], [5.407, 8.468, 3.568], [1.466, 4.991, 3.99], [8.577, 8.323, 3.414], [6.02, 8.169, 6.244], [0.041, 7.128, 4.833], [4.497, 6.074, 2.913], [2.863, 6.623, 2.094], [8.424, 6.104, 6.494], [0.744, 7.199, 2.815], [7.254, 6.678, 4.226], [1.223, 8.75, 2.921], [4.286, 7.168, 4.568], [2.807, 4.927, 5.386], [2.425, 7.009, 4.928], [7.065, 9.102, 4.245], [3.231, 0.379, 1.897], [3.957, 8.974, 6.241], [4.113, 1.675, 6.281], [7.907, 0.042, 6.024], [3.48, 0.156, 4.44], [5.952, 0.331, 7.2], [0.228, 4.936, 5.433], [1.078, 8.835, 0.971]]}}, "structure_relaxed_by_dft": {"cubic_cell_side_angstrom": 9.255, "positions_angstrom": {"B": [[4.529, 3.901, 6.934], [7.215, 0.403, 1.81], [8.837, 7.043, 7.277], [5.852, 6.507, 7.994], [1.283, 9.106, 6.264], [4.029, 5.021, 5.794], [3.125, 3.49, 7.732], [8.798, 8.66, 6.712], [0.055, 6.321, 2.436], [7.32, 8.834, 0.026], [5.86, 7.841, 9.065], [0.998, 5.06, 1.588], [1.203, 1.769, 9.076], [1.359, 1.848, 1.595], [6.762, 2.18, 1.29], [7.864, 5.817, 3.323], [2.528, 3.866, 6.103], [0.4, 4.817, 3.305], [4.397, 8.842, 9.193], [7.629, 4.101, 3.604], [0.59, 3.446, 2.11], [6.761, 5.026, 2.265], [0.399, 0.381, 7.857], [2.995, 8.633, 6.842], [4.963, 7.824, 1.261], [8.187, 0.14, 3.225], [4.163, 3.644, 1.692], [6.892, 4.448, 5.335], [2.94, 1.884, 8.328], [6.705, 7.87, 1.348], [4.387, 6.241, 7.009], [5.935, 2.184, 8.979], [4.379, 1.294, 9.089], [5.884, 0.354, 8.393], [7.625, 6.475, 1.73], [2.031, 3.376, 8.903], [1.321, 1.025, 5.04], [5.725, 1.257, 2.352], [3.274, 2.284, 6.622], [4.149, 5.079, 0.7], [2.978, 8.343, 8.523], [9.051, 4.182, 0.649], [2.075, 6.918, 8.916], [9.176, 1.39, 4.01], [5.918, 7.061, 6.339], [3.321, 2.614, 3.657], [6.472, 6.044, 5.045], [2.298, 2.473, 5.119], [0.383, 3.354, 8.582], [2.459, 3.041, 2.209], [4.724, 3.694, 3.494], [1.341, 0.563, 3.296], [4.12, 6.473, 1.722], [8.802, 3.087, 7.02], [7.656, 0.831, 4.729], [6.327, 1.759, 5.198], [2.03, 0.412, 7.917], [2.09, 7.456, 5.992], [7.217, 2.388, 7.563], [4.99, 2.302, 1.131], [0.402, 2.482, 5.166], [5.907, 3.573, 7.952], [0.684, 3.929, 5.965], [7.696, 3.499, 1.765], [2.64, 4.222, 0.967], [8.935, 3.149, 3.447], [4.419, 0.505, 1.453], [4.774, 6.421, 5.226], [7.352, 1.273, 9.141], [4.921, 5.034, 8.439], [5.648, 8.838, 2.441], [5.196, 4.847, 4.634], [7.137, 5.922, 6.871], [1.517, 4.437, 7.45], [5.054, 5.015, 2.32], [6.101, 3.127, 6.25], [6.209, 3.282, 4.39], [1.361, 6.205, 7.405], [8.794, 1.841, 8.163], [9.005, 5.939, 0.737], [2.994, 7.036, 7.431], [7.37, 4.063, 6.993], [1.157, 8.447, 9.157], [8.638, 8.288, 8.413], [7.533, 4.987, 0.683], [6.718, 5.02, 8.44], [0.371, 6.87, 8.778], [2.842, 1.045, 4.17], [0.471, 7.484, 5.876], [5.317, 2.064, 3.732], [2.68, 1.368, 2.49], [2.61, 5.936, 0.933]], "H": [[5.269, 1.129, 4.939], [5.46, 8.514, 3.574], [1.242, 5.078, 4.083], [8.684, 8.337, 3.319], [6.124, 8.205, 6.156], [0.039, 7.169, 4.825], [4.429, 6.077, 2.909], [2.847, 6.647, 2.06], [8.376, 6.037, 6.654], [0.723, 7.22, 2.784], [7.294, 6.702, 4.224], [1.412, 8.66, 3.095], [4.266, 7.2, 4.508], [2.8, 5.008, 5.406], [2.495, 7.156, 4.919], [7.153, 9.121, 4.106], [3.234, 0.319, 1.947], [3.978, 9.067, 6.361], [4.202, 1.717, 6.182], [7.922, 9.235, 5.987], [3.59, 0.191, 4.494], [5.941, 0.344, 7.214], [0.183, 4.897, 5.544], [1.042, 8.784, 1.025]]}}, "notes_on_the_results": {"known_limit": "A later test found that the cells of amorphous B₇₉H₂₁ at 2.134 g/cm³ (a packing of 97) have partly unmixed. On average, B is 98% of the atoms in a cell's richer half and 60% in the other, where a random mix would give about 85% and 73%. The means over the cells may therefore depend on their size, and needn't be a uniform film's. "}, "run_times": ["melt and quenches on learned NEPs in LAMMPS, and an anneal on PET-MAD-S 1.6, 6 runs (116 to 118 atoms): 4,624 to 6,847 s each on 4 vCPUs (AMD EPYC, Intel Xeon).", "r²SCAN+rVV10 relaxation in VASP, 6 runs (116 to 118 atoms): 269 to 852 s each on 16 vCPUs (AMD EPYC, Intel Xeon).", "r²SCAN response to a field in VASP, with no result: 1,849 s on 16 vCPUs (AMD EPYC).", "r²SCAN+rVV10 elastic constants in VASP, with no result, 2 runs: 360 to 1,024 s each on 16 vCPUs (AMD EPYC, Intel Xeon).", "HSE06 levels in VASP, 4 runs (116 to 118 atoms): 44 to 57 s each on 16 vCPUs (AMD EPYC, Intel Xeon).", "r²SCAN optical spectrum in VASP, 4 runs (116 to 118 atoms): 133 to 246 s each on 16 vCPUs (AMD EPYC).", "r²SCAN response to a field in VASP, 3 runs (116 to 118 atoms): 540 to 994 s each on 16 vCPUs (AMD EPYC).", "r²SCAN+rVV10 force constants in VASP, 3 runs (116 to 118 atoms): 345 to 720 s each on 16 vCPUs (AMD EPYC, Intel Xeon).", "r²SCAN+rVV10 elastic constants in VASP, 4 runs (116 to 118 atoms): 666 to 948 s each on 16 vCPUs (AMD EPYC)."]}